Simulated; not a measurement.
{"formula": "LaBi2IO8", "space_group": "Cmmm", "property": "relaxed structure and formation energy", "method": {"name": "r²SCAN", "program": "dft", "known_error": "On oxides and halides in our tests, it missed measured formation enthalpies by 0.07 eV per atom and volumes by 1% on average. Its competing phases and elements may have used any of our builds. Put on one zero, their energies agreed within 0.13 meV per atom in nine of ten, but about one magnetic run in fifty ended in another state."}, "notes": ["A learned potential took the relaxation's first steps, and DFT finished it. No distortion of lower symmetry was looked for, except any that an order of spins or orbitals brings, so the crystal may be unstable against one.", "The values with spin–orbit coupling rest on a further run, with no atom moved. All the others leave it out. In our tests on four compounds of Pb, formation energies lay 0.12 eV per atom below measured enthalpies on average without the coupling, and 0.03 below with it.", "The hull is built from a list of measured and predicted phases of these elements, in the same method. Most of those were relaxed by a learned potential and then loosely by DFT, which in a few left the potential's cell as it was.", "Without spin–orbit coupling, which lowers free atoms of Tl, Pb, Bi and Po, the cohesive energy is too high.", "A label such as O1 counts that element's sites, in the structure's order.", "Our list of phases has no other structure of this formula, so none was compared.", "The gap in r²SCAN is typically 20 to 30% too narrow, by our tests."], "values": {"formation_energy_eV_per_atom": -1.417, "energy_above_hull_meV_per_atom": 85, "cohesive_energy_eV_per_atom": 4.12, "band_gap_eV": 1.44, "gap_is_direct": false, "least_direct_gap_eV": 1.74, "density_g_per_cm3": 7.08, "volume_Å3_per_atom": 15.87, "magnetic_order": "none", "formation_energy_with_spin_orbit_eV_per_atom": -1.328, "band_gap_with_spin_orbit_eV": 1.38, "least_direct_gap_with_spin_orbit_eV": 1.6, "dimensions_of_bonding": 3, "is_polar": false, "nearest_neighbours_Å": {"I–O": 1.85, "Bi–O": 2.22, "La–O": 2.39}, "neighbours": {"La": "6 O (2 at 2.39 and 4 at 2.45 Å)", "Bi": "6 O (2 at 2.22, 2 at 2.38 and 2 at 2.55 Å) [BiO₆ octahedron, uneven bonds, angles 75 to 96°]", "I": "6 O (2 at 1.85 and 4 at 1.92 Å) [IO₆ octahedron, angles 85 to 95°]", "O1": "2 Bi at 2.22 Å and 1 La at 2.39 Å", "O2": "1 I at 1.85 Å and 2 Bi at 2.55 Å", "O3": "1 I at 1.92 Å, 1 Bi at 2.38 Å and 1 La at 2.45 Å"}, "shortest_distances_of_other_pairs_Å": {"Bi–Bi": 3.44}, "lowest_mixture_of_other_formulas": [{"formula": "BiO2", "space_group": "C2/c", "share_of_atoms": 0.333, "formation_energy_eV_per_atom": -1.1, "structure_is_from": "the Materials Project"}, {"formula": "BiO(IO3)", "space_group": "Pca2_1", "share_of_atoms": 0.333, "formation_energy_eV_per_atom": -0.788, "structure_is_from": "the Materials Project"}, {"formula": "La3IO8", "space_group": "Cmcm", "share_of_atoms": 0.333, "formation_energy_eV_per_atom": -2.619, "structure_is_by_analogy": true}], "energy_above_that_mixture_meV_per_atom": 85}, "structure": {"cell": {"a": 7.324, "b": 7.464, "c": 6.968}, "sites": [["La", "2a", 0, 0, 0], ["Bi", "4l", 0, 0.5, 0.2534], ["I", "2d", 0, 0, 0.5], ["O", "4i", 0, 0.32, 0], ["O", "4j", 0, 0.248, 0.5], ["O", "8o", 0.1774, 0, 0.2974]], "relaxed_in": "r²SCAN", "before_relaxation": {"source": "a calculated one from the Alexandria database", "space_group": "Cmmm", "cell": {"a": 7.397, "b": 7.498, "c": 7.027}, "sites": [["La", "2a", 0, 0, 0], ["Bi", "4l", 0, 0.5, 0.2536], ["I", "2d", 0, 0, 0.5], ["O", "4i", 0, 0.3176, 0], ["O", "4j", 0, 0.2512, 0.5], ["O", "8o", 0.1772, 0, 0.2954]]}}, "notes_on_the_results": {"notes": ["Through its 6 O, La shares edges with 2 I, and corners with 8 Bi. Through its 6 O, Bi shares edges with 2 Bi, and corners with 4 La and 4 I. Through its 6 O, I shares edges with 2 La, and corners with 8 Bi.", "The formation energy is relative to double hcp La, rhombohedral Bi, solid I₂ and O₂ molecules.", "No moments survive from a start with parallel spins.", "The band gap is indirect, from the zone-boundary point k = (0.5, 0.5, 0) to the zone-boundary point k = (0, 1, 0). The least direct gap lies at the zone-boundary point k = (0.5, 0.5, 0). Here k is in the reciprocal axes of the conventional cell."]}, "run_times": {"relaxation_and_ground_state": ["The learned potential PET-MAD, first guess at the structure, which DFT may not use (12 atoms): 10 s on 4 vCPUs (AMD EPYC).", "r²SCAN single point, 3 runs (12 atoms): from 8 s (32 k-points) to 17 s (200 k-points) on 4 vCPUs (Intel Xeon), summing to 40 s.", "r²SCAN relaxation (12 atoms, 60 k-points, 7 steps): 19 s on 4 vCPUs (Intel Xeon).", "r²SCAN single point with band energies, 2 runs (12 atoms, 60 k-points): 9 s (bands at 9 k-points) and 15 s (bands at 57 k-points) on 4 vCPUs (Intel Xeon).", "r²SCAN+SOC single point with band energies (12 atoms, 32 k-points, bands at 12 k-points): 8 s on 16 vCPUs (Intel Xeon).", "Together these used 8.3 vCPU-minutes."]}}